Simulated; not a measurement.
{"series": "Ions by the loss of X from Al(nPr)X, in the gas", "what_changes": "the ligand X", "about": "These values are gathered from the members' own records, and the series may have further members that aren't given here. A pair of members is compared in the methods that have both. The methods disagree on it if two put it in opposite orders, each by more than any stated margin, and it's otherwise too close to tell if one is within that margin. Signs are counted likewise. A percentage is null where the mean size is within the margin. Agreement between methods doesn't show that they're right.", "quantities": [{"quantity": "the threshold at 0 K of dissociative attachment, with the electron on what is lost, in eV", "methods_and_checks": ["A threshold is the least energy that an electron has to bring for the parts at rest, with no barrier or resonance calculated, and a negative one means that the step gives out energy. Single points in PySCF, in a triple-zeta basis with diffuse functions (quadruple zeta for CCSD(T)), on ωB97X-D3(BJ) structures, with a shared spin–orbit shift and, unless the value is vertical, zero-point energy. A member may never have been made. Each ion has the lowest form that any start reached. Other isomers weren't searched for, and may lie lower. Thresholds of attachment aren't checked against measurements."], "members": [{"member": "e⁻ + AlH(nPr) → Al(nPr) + H⁻ (X = H)", "ωB97M-V": 1.14, "PBE0-D3(BJ)": 1.48, "r²SCAN-D4": 1.59, "B2GP-PLYP-D3(BJ)": 1.48, "CCSD(T)": 1.26}, {"member": "e⁻ + AlMe(nPr) → Al(nPr) + CH3⁻ (X = Me)", "ωB97M-V": 1.76, "PBE0-D3(BJ)": 2.09, "r²SCAN-D4": 2.18, "B2GP-PLYP-D3(BJ)": 1.93, "CCSD(T)": 1.81}, {"member": "e⁻ + Al(nPr)Cl → Al(nPr) + Cl⁻ (X = Cl)", "ωB97M-V": 0.02, "PBE0-D3(BJ)": 0.3, "r²SCAN-D4": 0.46, "B2GP-PLYP-D3(BJ)": 0.19, "CCSD(T)": 0.11}], "agreement": {"margin": 0.05, "all methods": {"on_each_member's_sign": {"agree": 2, "disagree": 0, "too_close_to_tell": 1}, "on_each_pair's_order": {"agree": 3, "disagree": 0}}, "PBE0-D3(BJ) against ωB97M-V": {"on_each_member's_sign": {"agree": 2, "disagree": 0, "too_close_to_tell": 1}, "on_each_pair's_order": {"agree": 3, "disagree": 0}, "mean_difference": 0.317, "mean_absolute_difference_as_percent_of_the_mean_size": 32.5, "mean_absolute_difference_in_changes_between_members_as_percent_of_their_mean_size": 3.4}, "r²SCAN-D4 against ωB97M-V": {"on_each_member's_sign": {"agree": 2, "disagree": 0, "too_close_to_tell": 1}, "on_each_pair's_order": {"agree": 3, "disagree": 0}, "mean_difference": 0.437, "mean_absolute_difference_as_percent_of_the_mean_size": 44.9, "mean_absolute_difference_in_changes_between_members_as_percent_of_their_mean_size": 1.7}, "B2GP-PLYP-D3(BJ) against ωB97M-V": {"on_each_member's_sign": {"agree": 2, "disagree": 0, "too_close_to_tell": 1}, "on_each_pair's_order": {"agree": 3, "disagree": 0}, "mean_difference": 0.227, "mean_absolute_difference_as_percent_of_the_mean_size": 23.3, "mean_absolute_difference_in_changes_between_members_as_percent_of_their_mean_size": 9.8}, "CCSD(T) against ωB97M-V": {"on_each_member's_sign": {"agree": 2, "disagree": 0, "too_close_to_tell": 1}, "on_each_pair's_order": {"agree": 3, "disagree": 0}, "mean_difference": 0.0867, "mean_absolute_difference_as_percent_of_the_mean_size": 8.9, "mean_absolute_difference_in_changes_between_members_as_percent_of_their_mean_size": 4.0}}}, {"quantity": "the threshold at 0 K of dissociative ionisation, in eV", "methods_and_checks": ["A threshold is the least energy that an electron has to bring for the parts at rest, with no barrier or resonance calculated, and a negative one means that the step gives out energy. Single points in PySCF, in a triple-zeta basis with diffuse functions (quadruple zeta for CCSD(T)), on ωB97X-D3(BJ) structures, with a shared spin–orbit shift and, unless the value is vertical, zero-point energy. A member may never have been made. Each ion has the lowest form that any start reached. Other isomers weren't searched for, and may lie lower. The check that follows covers only the members that are marked as within it. On 16 measured thresholds of dissociative ionisation (of halomethanes, three hydrides and three carbonyls), ωB97M-V is off by a mean of 0.25 eV (2.1%), which passes the limit of 3% that was set beforehand, as do its trends."], "members": [{"member": "e⁻ + AlH(nPr) → Al(nPr)⁺ + H + 2 e⁻ (X = H)", "ωB97M-V": 9.19, "PBE0-D3(BJ)": 9.23, "r²SCAN-D4": 9.36, "B2GP-PLYP-D3(BJ)": 9.25, "CCSD(T)": 9.43}, {"member": "e⁻ + AlMe(nPr) → Al(nPr)⁺ + CH3 + 2 e⁻ (X = Me)", "ωB97M-V": 9.1, "PBE0-D3(BJ)": 9.18, "r²SCAN-D4": 9.14, "B2GP-PLYP-D3(BJ)": 9.14, "CCSD(T)": 9.31}, {"member": "e⁻ + Al(nPr)Cl → Al(nPr)⁺ + Cl + 2 e⁻ (X = Cl)", "ωB97M-V": 10.89, "PBE0-D3(BJ)": 10.99, "r²SCAN-D4": 11.13, "B2GP-PLYP-D3(BJ)": 10.96, "CCSD(T)": 11.07}], "agreement": {"margin": 0.05, "all methods": {"on_each_member's_sign": {"agree": 3, "disagree": 0}, "on_each_pair's_order": {"agree": 2, "disagree": 0, "too_close_to_tell": 1}}, "PBE0-D3(BJ) against ωB97M-V": {"on_each_member's_sign": {"agree": 3, "disagree": 0}, "on_each_pair's_order": {"agree": 2, "disagree": 0, "too_close_to_tell": 1}, "mean_difference": 0.0733, "mean_absolute_difference_as_percent_of_the_mean_size": 0.8, "mean_absolute_difference_in_changes_between_members_as_percent_of_their_mean_size": 3.4}, "r²SCAN-D4 against ωB97M-V": {"on_each_member's_sign": {"agree": 3, "disagree": 0}, "on_each_pair's_order": {"agree": 3, "disagree": 0}, "mean_difference": 0.15, "mean_absolute_difference_as_percent_of_the_mean_size": 1.5, "mean_absolute_difference_in_changes_between_members_as_percent_of_their_mean_size": 11.2}, "B2GP-PLYP-D3(BJ) against ωB97M-V": {"on_each_member's_sign": {"agree": 3, "disagree": 0}, "on_each_pair's_order": {"agree": 3, "disagree": 0}, "mean_difference": 0.0567, "mean_absolute_difference_as_percent_of_the_mean_size": 0.6, "mean_absolute_difference_in_changes_between_members_as_percent_of_their_mean_size": 1.7}, "CCSD(T) against ωB97M-V": {"on_each_member's_sign": {"agree": 3, "disagree": 0}, "on_each_pair's_order": {"agree": 3, "disagree": 0}, "mean_difference": 0.21, "mean_absolute_difference_as_percent_of_the_mean_size": 2.2, "mean_absolute_difference_in_changes_between_members_as_percent_of_their_mean_size": 3.4}}}]}